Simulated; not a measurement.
{"title": "Electromigration barriers: the Ti vacancy on TiSi(001)", "crystal": {"formula": "TiSi", "structure": "FeB type", "space group": "Pnma (62)", "r²SCAN conventional cell's edges in Å, and its angles": [6.506, 3.631, 4.99, 90.0, 90.0, 90.0]}, "face": "An ideal cut, bare and relaxed, with no search for a reconstruction or segregation. It has Si and Ti outermost. Of this plane's 2 ideal cuts it's the lowest in r²SCAN, at the exact composition. Those cuts are all between whole layers. A face with only part of its top layer wasn't among them, and can be lower.", "method": "Plane-wave PAW DFT, in a periodic slab of 96 atoms, 8.6 Å thick, with its lowest layers held, about 15 Å of vacuum and a dipole correction, at the perfect crystal's lattice at 0 K, with no spin–orbit coupling or zero-point energy. The learned potential PET-MAD proposed the starting structures, and gives none of the values. Structures and vibrations are r²SCAN's, without spin, with 0.25 eV of Gaussian smearing and k-points about 0.25 Å⁻¹ apart. Energies are single points on an interpolated mesh that is twice as fine, extrapolated from 0.15 eV of smearing to none, each with a search for lower electronic and magnetic states at 0.25 Å⁻¹. PBEsol and RPBE take those structures, scaled to their own volumes of the crystal. The smooth cutoff's middle is 360 eV in r²SCAN and 360 eV in the others. The vibrations of the saddle of hop 9, the saddle of hop 10 and the saddle of hop 12 were run separately, in 18 minutes on an H100, and aren't among its listed runs.", "lab_check": "This method missed its lab check. The main method differed from 11 measured barriers of a metal's own adatom, on faces of Al, Cu, Ir, Rh and W, by 22% on average (9 too high), and gave no value for 1 more. Our limit for passing is 20%. Vacancies, formation energies and compounds' faces are unchecked.", "our_tests": "In r²SCAN, on pure metals, larger slabs moved 47 defects' easiest barriers on average by 5% of their mean size (0.29 eV at most, and 8 by over 10%), their formation energies by 10% (0.22 eV, and 22), and 39 activation energies by 4% (0.28 eV, and 7). Denser k-points moved barriers and activation energies by under 1% on average, and δD's prefactor by up to twofold. Compounds' faces weren't tested so. A search can miss a lower form or route. ", "about": "As this defect travels it carries 1 Ti atom the other way. A migration barrier is the highest saddle of the lowest route found on which the defect advances without end, over the lowest form that has the same atoms, which needn't lie on that route. How much it carries depends on its number too, so the activation energy adds its formation energy, with atoms taken from or given to the bulk. That is an effective energy at 300 °C, with the chemical potentials that the bulk's single defects set at the exact composition. δD is its number per area in equilibrium, with its vibrations' entropy, times its diffusion coefficient and an atom's volume, on a terrace with no steps or thermal expansion. Neither δD nor the activation energy is given where it forms for under 0.15 eV in this slab, since a face with so cheap a defect wouldn't stay as it was cut. Rates are from classical harmonic transition-state theory, with the forms in equilibrium with each other, and are poor for barriers under about 0.15 eV. All methods use r²SCAN's vibrations of all the free atoms, in which any mode under 1.0 THz counts as that, but for a saddle's unstable one. Diffusion is that of a walk on the listed hops. A hop with no prefactor of its own takes that of r²SCAN's limiting one, and a form with no vibrations of its own takes the entropy of r²SCAN's lowest. The walk's count of parallel paths can be threefold off. The temperatures stand for a working chip, an accelerated test and the hottest step in making its wiring, at zero pressure. The current's force isn't calculated here. Lengths are in Å, volumes in Å³, charges in e and moments in μB. Bader charges are rough, and are left out where the program found their basins unstable.", "search": {"about": "The potential tried hops of near atoms of either element into an empty site, and of two in a chain where one alone fell back. The defect had to stay within about 5 Å across, with at most three further misplaced atoms or empty sites, and no deeper than 1.6 Å. That width left out its displaced neighbours. A second search, from another seed, went on from the first. It sought no saddle over 7 eV. r²SCAN screened the likely hops by single points, and refined the lowest routes by climbing-image elastic bands.", "on the potential": {"forms": 31, "elastic bands": 145}, "in r²SCAN": {"single points": 35, "relaxations": 13, "elastic bands": 15}}, "supercell": [[10.8941, -6.5063, 0.0], [10.8941, 6.5063, 0.0], [0.0, 0.0, 24.0]], "top layers of the clean face, in r²SCAN": {"Si": {"mean Bader charge": -1.19}, "Ti": {"mean Bader charge": 1.24}}, "forms, with energies over each method's lowest": [{"form": 1, "energy, eV": {"r²SCAN": 0.0, "PBEsol": 0.0, "RPBE": 0.0}, "in r²SCAN": {"parts": [{"part": "Ti vacancy", "site's depth under the top": 0.1, "neighbours": {"Si": "2 at 2.17, 2 at 2.49, 1 at 2.57", "Ti": "2 at 3.14"}, "neighbours in the perfect cell": {"Si": "2 at 2.48, 2 at 2.58, 1 at 2.63", "Ti": "2 at 3.06"}, "neighbours' mean Bader charges": {"Si": -0.94, "Ti": 1.25}}], "structure": {"elements, in order": "Si18Ti18Si30Ti29", "positions": [[13.6176, -2.967, 6.5819], [2.7235, 0.2862, 7.6323], [11.8019, -0.2862, 9.0767], [6.3549, 3.5393, 6.5819], [6.3549, 0.2862, 7.6323], [15.4333, -0.2862, 9.0767], [9.9863, 3.5393, 6.5819], [9.9863, 0.2862, 7.6323], [19.0647, -0.2862, 9.0767], [13.6176, 3.5393, 6.5819], [13.6176, 0.2862, 7.6323], [0.9078, -0.2862, 9.0767], [6.3549, -2.967, 6.5819], [17.249, 0.2862, 7.6323], [4.5392, -0.2862, 9.0767], [9.9863, -2.967, 6.5819], [20.8804, 0.2862, 7.6323], [8.1706, -0.2862, 9.0767], [11.8019, -1.1445, 6.5], [11.8019, -4.3977, 7.7143], [13.6176, -2.1087, 8.9948], [15.4333, -1.1445, 6.5], [4.5392, 2.1086, 7.7143], [17.249, -2.1087, 8.9948], [19.0647, -1.1445, 6.5], [8.1706, 2.1086, 7.7143], [9.9863, 4.3976, 8.9948], [11.8019, 5.3618, 6.5], [11.8019, 2.1086, 7.7143], [13.6176, 4.3976, 8.9948], [4.5392, -1.1445, 6.5], [15.4333, 2.1086, 7.7143], [6.3549, -2.1087, 8.9948], [8.1706, -1.1445, 6.5], [8.1706, -4.3977, 7.7143], [9.9863, -2.1087, 8.9948], [11.8014, -3.5417, 10.0966], [13.6174, -2.9852, 11.5489], [2.7234, 0.3033, 12.6947], [11.8135, -0.2926, 14.2069], [11.9535, -3.7444, 15.08], [15.4337, -3.5416, 10.0968], [6.3645, 3.5285, 11.5472], [6.3699, 0.251, 12.6506], [15.4214, -0.293, 14.2071], [15.2822, -3.7422, 15.0805], [8.1769, 2.9593, 10.1152], [9.9949, 3.5329, 11.5663], [9.9895, 0.2479, 12.6507], [19.0358, -0.327, 14.2428], [8.1784, 3.0842, 15.137], [11.8028, 2.9619, 10.1164], [13.6175, 3.5328, 11.5625], [13.6176, 0.2502, 12.6372], [0.9297, -0.1306, 14.1859], [11.8179, 3.0332, 15.1473], [15.4324, 2.9619, 10.1164], [6.346, -2.9734, 11.5663], [17.2453, 0.2479, 12.6506], [4.517, -0.1301, 14.1863], [15.4171, 3.0327, 15.1474], [8.1642, -3.547, 10.1152], [9.9764, -2.9777, 11.5475], [20.865, 0.251, 12.6505], [8.199, -0.3264, 14.2425], [8.1623, -3.4223, 15.1363], [2.7235, 1.1377, 10.19], [11.803, -1.1677, 11.5181], [11.7637, -4.4182, 12.5999], [13.6168, -2.1899, 13.9515], [6.3513, 1.1371, 10.2009], [15.4319, -1.1677, 11.518], [4.5772, 2.0886, 12.6003], [17.1772, -2.1923, 13.9559], [6.4112, 1.3538, 15.0408], [9.9886, 1.1363, 10.2003], [19.0571, -1.166, 11.5332], [8.1768, 2.0742, 12.6817], [10.0434, 4.3912, 13.9674], [9.98, 1.3689, 15.0285], [13.6176, 1.1403, 10.192], [11.8137, 5.359, 11.525], [11.8092, 2.0762, 12.6848], [13.6176, 4.3771, 13.9574], [13.6174, 1.347, 15.0383], [17.2465, 1.1364, 10.2002], [4.5273, -1.1475, 11.525], [15.4259, 2.0762, 12.6848], [6.2971, -2.1152, 13.9674], [17.2549, 1.3683, 15.0285], [9.9898, -5.3692, 10.2009], [8.1778, -1.1659, 11.5331], [8.164, -4.4322, 12.6814], [10.0585, -2.1928, 13.9565], [9.929, -5.1536, 15.0408]]}}}, {"form": 2, "energy, eV": {"r²SCAN": 0.65, "PBEsol": 0.51, "RPBE": 0.55}, "in r²SCAN": {"parts": [{"part": "Si vacancy", "site's depth under the top": 0.0}, {"part": "Si on Ti's site", "site's depth under the top": 0.1}, {"part": "Si on Ti's site", "site's depth under the top": 0.1}, {"part": "Ti on Si's site", "site's depth under the top": 0.9, "moment": 0.42}], "the parts' distances from each other, from an antisite's lattice site": [2.48, 2.48, 3.45, 3.63, 2.58, 2.58], "other atoms far off any site, with that distance": [["Si", 0.71], ["Si", 0.71]]}}, {"form": 3, "energy, eV": {"r²SCAN": 0.65, "PBEsol": 0.76, "RPBE": 0.62}, "in r²SCAN": {"parts": [{"part": "Si vacancy", "site's depth under the top": 0.0}, {"part": "Ti vacancy", "site's depth under the top": 0.1}, {"part": "Si adatom", "height over the top": 0.8, "straight beneath": "Ti, 4.5 down", "neighbours": {"Si": "1 at 2.27, 1 at 2.48", "Ti": "1 at 2.83, 1 at 2.84, 2 at 2.95"}}], "the parts' distances from each other": [2.48, 4.44, 4.56]}}, {"form": 4, "energy, eV": {"r²SCAN": 1.04, "PBEsol": 1.03, "RPBE": 0.98}, "in r²SCAN": {"parts": [{"part": "Ti vacancy", "site's depth under the top": 1.2}]}}, {"form": 5, "energy, eV": {"r²SCAN": 1.11, "PBEsol": 1.12, "RPBE": 0.96}, "in r²SCAN": {"parts": [{"part": "Si vacancy", "site's depth under the top": 0.9}, {"part": "Si on Ti's site", "site's depth under the top": 0.1}], "the parts' distances from each other, from an antisite's lattice site": [2.58]}}, {"form": 6, "energy, eV": {"r²SCAN": 1.65, "PBEsol": 1.68, "RPBE": 1.49}, "in r²SCAN": {"parts": [{"part": "Si vacancy", "site's depth under the top": 0.0}, {"part": "Ti vacancy", "site's depth under the top": 0.1}, {"part": "Si adatom", "straight beneath": "no atom", "neighbours": {"Ti": "1 at 2.47, 1 at 2.50", "Si": "1 at 2.48, 1 at 2.64"}}], "the parts' distances from each other": [2.48, 3.16, 4.35]}}, {"form": 7, "energy, eV": {"r²SCAN": 2.1, "PBEsol": 2.15, "RPBE": 1.96}, "in r²SCAN": {"parts": [{"part": "Si vacancy", "site's depth under the top": 0.9}, {"part": "Si on Ti's site", "site's depth under the top": 1.2}, {"part": "Si on Ti's site", "site's depth under the top": 0.1}, {"part": "Ti on Si's site", "site's depth under the top": 0.9, "moment": 0.5}], "the parts' distances from each other, from an antisite's lattice site": [2.63, 2.58, 3.63, 3.68, 2.63, 2.58]}}, {"form": 8, "energy, eV": {"r²SCAN": 2.19, "PBEsol": 2.03, "RPBE": 1.98}, "in r²SCAN": {"parts": [{"part": "Ti vacancy", "site's depth under the top": 0.1}, {"part": "Si on Ti's site", "site's depth under the top": 1.2}, {"part": "Ti on Si's site", "site's depth under the top": 0.9, "moment": 0.57}], "the parts' distances from each other, from an antisite's lattice site": [3.68, 2.58, 2.63]}}, {"form": 9, "energy, eV": {"r²SCAN": 2.23, "PBEsol": 2.17, "RPBE": 1.98}, "in r²SCAN": {"parts": [{"part": "Si vacancy", "site's depth under the top": 0.9}, {"part": "Si on Ti's site", "site's depth under the top": 1.2}], "the parts' distances from each other, from an antisite's lattice site": [2.63]}}, {"form": 10, "energy, eV": {"r²SCAN": 2.33, "PBEsol": 2.3, "RPBE": 2.18}, "in r²SCAN": {"parts": [{"part": "Ti vacancy", "site's depth under the top": 1.2}, {"part": "Si on Ti's site", "site's depth under the top": 0.1}, {"part": "Ti on Si's site", "site's depth under the top": 0.9, "moment": 0.71}], "the parts' distances from each other, from an antisite's lattice site": [3.68, 2.63, 2.58]}}, {"form": 11, "energy, eV": {"r²SCAN": 2.65, "PBEsol": 2.59, "RPBE": 2.47}, "in r²SCAN": {"parts": [{"part": "Si vacancy", "site's depth under the top": 0.0}, {"part": "Ti vacancy", "site's depth under the top": 1.2}, {"part": "Si adatom", "height over the top": 0.54, "straight beneath": "no atom", "neighbours": {"Si": "1 at 2.48, 1 at 2.51, 1 at 2.53", "Ti": "1 at 2.60"}}], "the parts' distances from each other": [2.54, 2.83, 1.92]}}], "hops, with energies likewise": [{"hop": 1, "from form": 5, "to form": 1, "moves": ["Si goes 2.49 Å, from Ti's site to Si's site"], "saddle, eV": {"r²SCAN": 1.5, "PBEsol": 1.42, "RPBE": 1.32}}, {"hop": 2, "from form": 3, "to form": 6, "moves": ["Si goes 2.0 Å"], "saddle, eV": {"r²SCAN": 1.74, "PBEsol": 1.72, "RPBE": 1.57}}, {"hop": 3, "from form": 5, "to form": 2, "moves": ["Ti goes 2.6 Å, from Ti's site to Si's site", "Si goes 1.89 Å, from Si's site to Ti's site"], "saddle, eV": {"r²SCAN": 1.81, "PBEsol": 1.76, "RPBE": 1.64}, "r²SCAN Vineyard prefactor from form 1, THz": 39.0}, {"hop": 4, "from form": 1, "to form": 3, "moves": ["Si goes 3.44 Å, from Si's site to Si's site", "Si goes 2.82 Å, from Si's site to off the sites"], "saddle, eV": {"r²SCAN": 1.85, "PBEsol": 1.74, "RPBE": 1.66}}, {"hop": 5, "from form": 4, "to form": 9, "moves": ["Si goes 2.46 Å, from Si's site to Ti's site"], "saddle, eV": {"r²SCAN": 2.48, "PBEsol": 2.39, "RPBE": 2.22}}, {"hop": 6, "from form": 8, "to form": 7, "moves": ["Si goes 2.48 Å, from Si's site to Ti's site"], "saddle, eV": {"r²SCAN": 2.52, "PBEsol": 2.45, "RPBE": 2.32}}, {"hop": 7, "from form": 7, "to form": 10, "moves": ["Si goes 2.45 Å, from Ti's site to Si's site"], "saddle, eV": {"r²SCAN": 2.54, "PBEsol": 2.47, "RPBE": 2.33}}, {"hop": 8, "from form": 11, "to form": 4, "moves": ["Si goes 2.65 Å, from off the sites to Si's site"], "saddle, eV": {"r²SCAN": 2.66, "PBEsol": 2.58, "RPBE": 2.48}}, {"hop": 9, "from form": 11, "to form": 6, "moves": ["Ti goes 2.78 Å, from Ti's site to Ti's site"], "saddle, eV": {"r²SCAN": 2.77, "PBEsol": 2.75, "RPBE": 2.59}, "r²SCAN Vineyard prefactor from form 1, THz": 74.0}, {"hop": 10, "from form": 10, "to form": 5, "moves": ["Ti goes 2.64 Å, from Si's site to Ti's site"], "saddle, eV": {"r²SCAN": 2.82, "PBEsol": 2.76, "RPBE": 2.62}, "r²SCAN Vineyard prefactor from form 1, THz": 1500.0}, {"hop": 11, "from form": 8, "to form": 9, "moves": ["Ti goes 2.57 Å, from Si's site to Ti's site"], "saddle, eV": {"r²SCAN": 2.92, "PBEsol": 2.79, "RPBE": 2.66}, "r²SCAN Vineyard prefactor from form 1, THz": 1000.0}, {"hop": 12, "from form": 4, "to form": 1, "moves": ["Ti goes 2.95 Å, from Ti's site to Ti's site"], "saddle, eV": {"r²SCAN": 3.05, "PBEsol": 2.98, "RPBE": 2.81}, "r²SCAN Vineyard prefactor from form 1, THz": 130.0}], "directions": {"along [010]": {"the hops in one period of r²SCAN's route, each in some orientation and sense": [3, 3, 1, 1], "limiting hop": {"r²SCAN": 3, "PBEsol": 3, "RPBE": 3}, "migration barrier, eV": {"r²SCAN": 1.81, "PBEsol": 1.76, "RPBE": 1.64, "spread": "0.17 eV, or 10% of their mean size"}, "activation energy, with its formation, eV": {"r²SCAN": 2.68, "PBEsol": 2.62, "RPBE": 2.42, "spread": "0.26 eV, or 10% of their mean size"}, "rates": {"r²SCAN unstable mode, i THz": 3.1, "r²SCAN Vineyard prefactor from form 1, in the fixed cell, THz": 39.0, "log10 of the passages over one such saddle each way, per second, over the number of defects in the lowest form": {"100 °C": {"r²SCAN": -10.9, "PBEsol": -10.2, "RPBE": -8.6, "spread": 2.3}, "300 °C": {"r²SCAN": -2.4, "PBEsol": -1.9, "RPBE": -0.8, "spread": 1.6}, "400 °C": {"r²SCAN": 0.0, "PBEsol": 0.4, "RPBE": 1.3, "spread": 1.3}}}, "log10 of the defect's own diffusion coefficient at 300 °C, in cm²/s": {"r²SCAN": -17.5, "PBEsol": -17.1, "RPBE": -16.0}, "log10 of δD, in cm³/s": {"100 °C": {"r²SCAN": -44.9, "PBEsol": -44.0, "RPBE": -41.3, "spread": 3.6}, "300 °C": {"r²SCAN": -32.2, "PBEsol": -31.7, "RPBE": -29.9, "spread": 2.3}, "400 °C": {"r²SCAN": -28.7, "PBEsol": -28.2, "RPBE": -26.8, "spread": 1.9}}, "limiting saddle, in r²SCAN": {"moving atoms": [{"element": "Ti", "off the straight line": 0.19, "neighbours": {"Si": "2 at 2.50, 1 at 2.68, 1 at 2.87, 1 at 3.19", "Ti": "1 at 2.73"}, "Bader charge": 1.12, "moment": 0.5}, {"element": "Si", "off the straight line": 0.14, "neighbours": {"Si": "1 at 2.31", "Ti": "1 at 2.48, 1 at 2.50, 1 at 2.61, 1 at 2.77"}, "Bader charge": -0.94}], "structure": {"elements, in order": "Si18Ti18Si30Ti29", "positions": [[13.6176, -2.967, 6.5819], [2.7235, 0.2862, 7.6323], [11.8019, -0.2862, 9.0767], [6.3549, 3.5393, 6.5819], [6.3549, 0.2862, 7.6323], [15.4333, -0.2862, 9.0767], [9.9863, 3.5393, 6.5819], [9.9863, 0.2862, 7.6323], [19.0647, -0.2862, 9.0767], [13.6176, 3.5393, 6.5819], [13.6176, 0.2862, 7.6323], [0.9078, -0.2862, 9.0767], [6.3549, -2.967, 6.5819], [17.249, 0.2862, 7.6323], [4.5392, -0.2862, 9.0767], [9.9863, -2.967, 6.5819], [20.8804, 0.2862, 7.6323], [8.1706, -0.2862, 9.0767], [11.8019, -1.1445, 6.5], [11.8019, -4.3977, 7.7143], [13.6176, -2.1087, 8.9948], [15.4333, -1.1445, 6.5], [4.5392, 2.1086, 7.7143], [17.249, -2.1087, 8.9948], [19.0647, -1.1445, 6.5], [8.1706, 2.1086, 7.7143], [9.9863, 4.3976, 8.9948], [11.8019, 5.3618, 6.5], [11.8019, 2.1086, 7.7143], [13.6176, 4.3976, 8.9948], [4.5392, -1.1445, 6.5], [15.4333, 2.1086, 7.7143], [6.3549, -2.1087, 8.9948], [8.1706, -1.1445, 6.5], [8.1706, -4.3977, 7.7143], [9.9863, -2.1087, 8.9948], [11.8135, -3.5513, 10.1022], [13.6253, -2.9644, 11.5477], [2.6417, 0.2157, 12.8108], [11.7932, -0.2597, 14.2051], [11.6768, -3.3237, 15.2254], [15.433, -3.5532, 10.1114], [6.3433, 3.5164, 11.5725], [6.3765, 0.2512, 12.632], [15.4118, -0.2647, 14.2072], [15.3932, -3.5847, 15.2012], [8.1642, 2.9621, 10.1153], [9.9831, 3.5321, 11.542], [9.9981, 0.2828, 12.6231], [19.1662, -0.1985, 14.2244], [8.1845, 3.0752, 15.1457], [11.8076, 2.9665, 10.1176], [13.6297, 3.5358, 11.5566], [13.6111, 0.2741, 12.6313], [2.5151, 1.708, 14.8208], [11.7829, 3.1792, 15.166], [15.4371, 2.9636, 10.1149], [6.3561, -2.9702, 11.565], [17.253, 0.2551, 12.6643], [4.5877, -0.2566, 14.1467], [15.4736, 3.0163, 15.149], [8.1606, -3.5423, 10.0977], [9.9859, -2.9843, 11.5207], [20.9102, 0.2622, 12.597], [8.2051, -0.281, 14.2064], [8.3358, -3.7441, 15.0816], [2.7318, 1.1091, 10.2532], [11.8002, -1.1544, 11.5231], [11.7969, -4.3552, 12.6561], [13.6219, -2.1534, 13.9406], [6.3504, 1.1363, 10.1913], [15.4326, -1.1527, 11.5283], [4.5152, 2.0573, 12.6731], [17.2296, -2.1386, 13.9763], [6.4279, 1.3439, 15.0331], [9.9874, 1.152, 10.1799], [19.0503, -1.159, 11.5277], [8.1706, 2.0886, 12.6837], [9.9515, 4.3806, 13.9096], [10.006, 1.4041, 15.021], [13.6207, 1.1442, 10.1888], [11.8136, 5.3427, 11.5438], [11.8086, 2.1146, 12.695], [13.6763, 4.3215, 13.9576], [13.5877, 1.403, 15.0175], [17.2479, 1.1355, 10.2023], [4.5456, -1.1461, 11.5166], [15.4425, 2.0763, 12.6746], [6.4196, -2.1716, 13.9896], [17.2569, 1.3026, 15.0698], [9.9819, -5.3541, 10.1659], [8.1917, -1.1665, 11.5208], [8.1713, -4.4437, 12.6202], [9.9399, -2.1653, 13.8886], [10.8734, -5.6652, 14.8639]]}}}, "across [010]": {"the hops in one period of r²SCAN's route, each in some orientation and sense": [11, 5, 8, 9, 2, 4, 1, 10, 7, 6], "limiting hop": {"r²SCAN": 11, "PBEsol": 11, "RPBE": 11}, "migration barrier, eV": {"r²SCAN": 2.92, "PBEsol": 2.79, "RPBE": 2.66, "spread": "0.26 eV, or 9% of their mean size"}, "activation energy, with its formation, eV": {"r²SCAN": 3.79, "PBEsol": 3.65, "RPBE": 3.45, "spread": "0.34 eV, or 9% of their mean size"}, "rates": {"r²SCAN unstable mode, i THz": 3.4, "r²SCAN Vineyard prefactor from form 1, in the fixed cell, THz": 1000.0, "log10 of the passages over one such saddle each way, per second, over the number of defects in the lowest form": {"100 °C": {"r²SCAN": -24.5, "PBEsol": -22.7, "RPBE": -21.0, "spread": 3.5}, "300 °C": {"r²SCAN": -10.7, "PBEsol": -9.5, "RPBE": -8.4, "spread": 2.3}, "400 °C": {"r²SCAN": -6.9, "PBEsol": -5.9, "RPBE": -4.9, "spread": 2.0}}}, "log10 of the defect's own diffusion coefficient at 300 °C, in cm²/s": {"r²SCAN": -25.0, "PBEsol": -24.5, "RPBE": -23.1}, "log10 of δD, in cm³/s": {"100 °C": {"r²SCAN": -57.3, "PBEsol": -56.1, "RPBE": -53.0, "spread": 4.3}, "300 °C": {"r²SCAN": -39.7, "PBEsol": -39.1, "RPBE": -37.0, "spread": 2.7}, "400 °C": {"r²SCAN": -34.8, "PBEsol": -34.4, "RPBE": -32.6, "spread": 2.2}}, "limiting saddle, in r²SCAN": {"moving atoms": [{"element": "Ti", "off the straight line": 0.09, "neighbours": {"Si": "1 at 2.43, 2 at 2.60, 1 at 2.76, 1 at 3.12", "Ti": "1 at 2.89"}, "Bader charge": 1.17, "moment": 0.84}], "structure": {"elements, in order": "Si18Ti18Si30Ti29", "positions": [[13.6176, -2.967, 6.5819], [2.7235, 0.2862, 7.6323], [11.8019, -0.2862, 9.0767], [6.3549, 3.5393, 6.5819], [6.3549, 0.2862, 7.6323], [15.4333, -0.2862, 9.0767], [9.9863, 3.5393, 6.5819], [9.9863, 0.2862, 7.6323], [19.0647, -0.2862, 9.0767], [13.6176, 3.5393, 6.5819], [13.6176, 0.2862, 7.6323], [0.9078, -0.2862, 9.0767], [6.3549, -2.967, 6.5819], [17.249, 0.2862, 7.6323], [4.5392, -0.2862, 9.0767], [9.9863, -2.967, 6.5819], [20.8804, 0.2862, 7.6323], [8.1706, -0.2862, 9.0767], [11.8019, -1.1445, 6.5], [11.8019, -4.3977, 7.7143], [13.6176, -2.1087, 8.9948], [15.4333, -1.1445, 6.5], [4.5392, 2.1086, 7.7143], [17.249, -2.1087, 8.9948], [19.0647, -1.1445, 6.5], [8.1706, 2.1086, 7.7143], [9.9863, 4.3976, 8.9948], [11.8019, 5.3618, 6.5], [11.8019, 2.1086, 7.7143], [13.6176, 4.3976, 8.9948], [4.5392, -1.1445, 6.5], [15.4333, 2.1086, 7.7143], [6.3549, -2.1087, 8.9948], [8.1706, -1.1445, 6.5], [8.1706, -4.3977, 7.7143], [9.9863, -2.1087, 8.9948], [11.8057, -3.5216, 10.1551], [13.6487, -2.9361, 11.5895], [2.6829, 0.3124, 12.6377], [12.9217, -2.2267, 14.1349], [11.524, -3.4426, 15.4801], [15.4271, -3.548, 10.0856], [6.3794, 3.4889, 11.5202], [6.3263, 0.2465, 12.6578], [15.2913, -0.576, 14.1294], [15.2636, -3.1113, 14.9204], [8.1856, 2.9434, 10.1078], [9.9907, 3.5115, 11.574], [10.0162, 0.2086, 12.7962], [19.0427, -0.3156, 14.2257], [8.1356, 3.1218, 15.1758], [11.7855, 2.9613, 10.1058], [13.6039, 3.5292, 11.5411], [13.6866, 0.2461, 12.4407], [0.8932, -0.2168, 14.2099], [11.8851, 2.7928, 15.1093], [15.441, 2.9809, 10.1066], [6.3464, -2.9574, 11.5669], [17.2287, 0.2585, 12.6559], [4.4529, -0.2172, 14.2118], [15.1193, 2.7293, 15.1076], [8.1676, -3.537, 10.1228], [9.9643, -2.9652, 11.5826], [20.8618, 0.2758, 12.6585], [8.0724, -0.2682, 14.2644], [7.9921, -3.5484, 15.144], [2.7174, 1.1637, 10.1841], [11.7982, -1.1736, 11.5843], [11.7707, -4.341, 12.786], [2.6587, 1.6091, 14.9671], [6.3501, 1.1317, 10.1967], [15.5166, -1.1789, 11.4345], [4.5557, 2.054, 12.6107], [17.2936, -2.1245, 13.8585], [6.203, 1.5459, 14.9709], [9.9828, 1.1001, 10.2478], [19.0652, -1.1643, 11.5265], [8.1838, 2.0522, 12.6954], [10.0666, 4.3282, 13.9799], [9.8602, 1.4011, 15.0778], [13.6235, 1.1837, 10.1183], [11.7909, 5.3621, 11.5334], [11.8323, 2.0306, 12.6244], [13.5686, 4.345, 13.9302], [12.9951, 0.4643, 14.7589], [17.2484, 1.1418, 10.1983], [4.5013, -1.1456, 11.5335], [15.4433, 2.0915, 12.6298], [6.1874, -2.2022, 14.0043], [17.0796, 1.2188, 15.0395], [9.9862, -5.3529, 10.2029], [8.1609, -1.1418, 11.5541], [8.1476, -4.4261, 12.6766], [9.8643, -2.1753, 14.0211], [9.8595, -5.1885, 15.0687]]}}}}, "for reference, copper's vacancy on (111), calculated alike": {"migration barrier, eV": {"r²SCAN": 0.74, "PBEsol": 0.75, "RPBE": 0.63}, "activation energy, with its formation, eV": {"r²SCAN": 1.61, "PBEsol": 1.68, "RPBE": 1.35}}, "doubts": ["Some of these results are doubtful; see the notes after them."], "notes_on_the_results": {"doubts": ["Some of its structures, but not all, have moments on the slab's held underside, and their magnetism lowers them by up to 0.12 eV in r²SCAN. So that much of its energies' differences may not be the defect's own.", "The search found other magnetic states, lower by up to 0.12 eV in r²SCAN and 0.03 eV in RPBE. Their energies are used, but their structures weren't relaxed again. r²SCAN tends to overstate metals' magnetism.", "In r²SCAN the Si adatom on (001) forms for under 0.15 eV, so in equilibrium this face wouldn't stay as it was cut."]}, "run_times": ["r²SCAN relaxation of the crystal, and its stresses in each functional, in the DFT code (8 atoms): 76 s on 16 vCPUs (AMD EPYC).", "r²SCAN relaxation of the clean face in the DFT code (16 atoms): 11 s on 16 vCPUs (AMD EPYC).", "r²SCAN relaxation, 14 runs (95 to 96 atoms): 9 to 20 s each on one H100.", "r²SCAN single point, with a search for lower electronic states, in the DFT code, 24 runs (95 to 96 atoms): 30 to 69 s each on one H100.", "PBEsol single point, with a search for lower electronic states, in the DFT code, 24 runs (95 to 96 atoms): 16 to 29 s each on one H100.", "RPBE single point, with a search for lower electronic states, in the DFT code, 24 runs (95 to 96 atoms): 16 to 36 s each on one H100.", "r²SCAN vibrations in the DFT code (96 atoms): 51 s on one H100.", "search for forms and paths on a learned potential (95 atoms): 1,563 s on 16 vCPUs (AMD EPYC).", "r²SCAN single points on proposed structures in the DFT code, 7 runs (95 atoms): 10 to 17 s each on one H100.", "r²SCAN climbing-image elastic band in the DFT code, 15 runs (95 atoms): 22 to 48 s each on one H100.", "r²SCAN vibrations, for some of the atoms, in the DFT code, 11 runs (95 atoms): 63 to 103 s each on one H100.", "search for forms and paths on a learned potential (95 atoms): 845 s on 32 vCPUs (AMD EPYC)."]}